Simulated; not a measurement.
{"formula": "Mg6Ag2Al", "space_group": "Immm", "property": "relaxed structure and formation energy", "method": {"name": "r²SCAN", "program": "dft", "known_error": "On alloys and other crystals with few anions or none in our tests, it missed measured formation enthalpies by 0.05 eV per atom and volumes by 1.5% on average. Its competing phases and elements may have used any of our builds. Put on one zero, their energies agreed within 0.13 meV per atom in nine of ten, but about one magnetic run in fifty ended in another state."}, "notes": ["A learned potential took the relaxation's first steps, and DFT finished it. No distortion of lower symmetry was looked for, except any that an order of spins or orbitals brings, so the crystal may be unstable against one.", "The hull is built from a list of measured and predicted phases of these elements, in the same method. Most of those were relaxed by a learned potential and then loosely by DFT, which in a few left the potential's cell as it was.", "In our tests the cohesive energies of 22 transition metals missed by 0.4 eV per atom on average, and a compound carries its elements' errors in proportion.", "The states at the Fermi level are averaged over about 0.1 eV.", "A label such as Mg1 counts that element's sites, in the structure's order.", "The formation energy is relative to hcp Mg, fcc Ag and fcc Al.", "Our list of phases has no other structure of this formula, so none was compared."], "structure": {"cell": {"a": 8.361, "b": 8.984, "c": 9.912}, "sites": [["Mg", "8l", 0, 0.2083, 0.1632], ["Mg", "8m", 0.3095, 0, 0.2509], ["Mg", "8n", 0.3119, 0.2898, 0], ["Ag", "4e", 0.1754, 0, 0], ["Ag", "4i", 0, 0, 0.3602], ["Al", "2b", 0, 0.5, 0.5], ["Al", "2d", 0.5, 0, 0.5]], "relaxed_in": "r²SCAN", "before_relaxation": {"source": "a calculated one from the Alexandria database", "space_group": "Immm", "cell": {"a": 8.476, "b": 9.07, "c": 9.879}, "sites": [["Mg", "8l", 0, 0.2127, 0.1632], ["Mg", "8m", 0.3098, 0, 0.2527], ["Mg", "8n", 0.313, 0.2894, 0], ["Ag", "4e", 0.1745, 0, 0], ["Ag", "4i", 0, 0, 0.3576], ["Al", "2b", 0, 0.5, 0.5], ["Al", "2d", 0.5, 0, 0.5]]}}, "values": {"formation_energy_eV_per_atom": -0.069, "energy_above_hull_meV_per_atom": 53, "cohesive_energy_eV_per_atom": 2.25, "band_gap_eV": 0.0, "states_at_fermi_level_per_eV_per_atom": 0.32, "unenhanced_sommerfeld_coefficient_mJ_per_K2_per_mol_of_atoms": 0.76, "density_g_per_cm3": 3.47, "volume_Å3_per_atom": 20.68, "magnetic_order": "none", "dimensions_of_bonding": 3, "is_polar": false, "nearest_neighbours_Å": {"Mg–Ag": 2.7, "Ag–Al": 2.71, "Mg–Al": 2.94}, "neighbours": {"Mg1": "3 Ag (1 at 2.70 and 2 at 2.88 Å), 1 Al at 3.08 Å and 7 Mg at 3.15 to 3.31 Å", "Mg2": "2 Ag at 2.73 and 2.81 Å, 2 Al at 2.94 and 2.95 Å and 9 Mg at 3.18 to 3.60 Å", "Mg3": "3 Ag (2 at 2.82 and 1 at 2.84 Å), 2 Al at 3.04 and 3.22 Å and 10 Mg at 3.15 to 3.78 Å", "Ag1": "1 Al at 2.71 Å, 8 Mg (2 at 2.73, 2 at 2.84 and 4 at 2.88 Å) and 1 Ag at 2.93 Å", "Ag2": "8 Mg (2 at 2.70, 2 at 2.81 and 4 at 2.82 Å) and 1 Ag at 2.77 Å", "Al1": "2 Ag at 2.71 Å and 8 Mg (4 at 2.95 and 4 at 3.04 Å)", "Al2": "12 Mg (4 at 2.94, 4 at 3.08 and 4 at 3.22 Å) [icosahedron]"}, "lowest_mixture_of_other_formulas": [{"formula": "Mg26Ag7", "space_group": "Fm-3", "share_of_atoms": 0.53, "formation_energy_eV_per_atom": -0.117, "structure_is_from": "the Materials Project"}, {"formula": "Mg3Ag2Al", "space_group": "Fd-3m", "share_of_atoms": 0.329, "formation_energy_eV_per_atom": -0.174, "structure_is_by_analogy": true}, {"formula": "Mg3Al2", "space_group": "P4_132", "share_of_atoms": 0.141, "formation_energy_eV_per_atom": -0.018, "structure_is_from": "OQMD"}], "energy_above_that_mixture_meV_per_atom": 53}, "notes_on_the_results": {"notes": ["No moments survive from a start with parallel spins."]}, "run_times": {"relaxation_and_ground_state": ["The learned potential PET-MAD, first guess at the structure, which DFT may not use (18 atoms): 11 s on 4 vCPUs (AMD EPYC).", "r²SCAN single point, 2 runs (18 atoms): 21 s (96 k-points, light settings) and 23 s (3×3×3 k-mesh, spin-polarised) on 4 vCPUs (Intel Xeon).", "r²SCAN single point, 2 runs (18 atoms): 9 s (96 k-points, spin-polarised, light settings) and 15 s (256 k-points) on 16 vCPUs.", "r²SCAN relaxation, 2 runs (18 atoms, 5 steps): 11 s (108 k-points) and 31 s (256 k-points) on 16 vCPUs.", "r²SCAN single point with band energies (18 atoms, 5×5×5 k-mesh, bands at 153 k-points): 12 s on 16 vCPUs (AMD EPYC).", "Together these used 24 vCPU-minutes."]}}